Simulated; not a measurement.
{"formula": "Ti2BiS", "space_group": "R-3m", "property": "relaxed structure and formation energy", "method": {"name": "r²SCAN", "program": "our DFT code", "known_error": "On compounds other than oxides and halides in our tests, it missed measured formation enthalpies by 0.06 eV per atom and volumes by 1.6% on average. Its competing phases and elements may have used any of our builds. Put on one zero, their energies agreed within 0.13 meV per atom in nine of ten, but about one magnetic run in fifty ended in another state."}, "notes": ["A learned potential took the relaxation's first steps, and DFT finished it. No distortion of lower symmetry was looked for, except any that an order of spins or orbitals brings, so the crystal may be unstable against one.", "The values with spin–orbit coupling rest on a further run, with no atom moved. All the others leave it out. In our tests on six compounds, our DFT code and VASP differed by 0.01 eV per atom on average in the coupling's effect on the formation energy.", "The hull is built from a list of measured and predicted phases of these elements, in the same method. Most of those were relaxed by a learned potential and then loosely by DFT, which in a few left the potential's cell as it was.", "In our tests the cohesive energies of 22 transition metals missed by 0.4 eV per atom on average, and a compound carries its elements' errors in proportion.", "Without spin–orbit coupling, which lowers free atoms of Tl, Pb, Bi and Po, the cohesive energy is too high.", "The states at the Fermi level are averaged over about 0.1 eV.", "Our list of phases has no other structure of this formula, so none was compared."], "values": {"formation_energy_eV_per_atom": -0.847, "energy_above_hull_meV_per_atom": 97, "cohesive_energy_eV_per_atom": 4.5, "band_gap_eV": 0.0, "states_at_fermi_level_per_eV_per_atom": 0.79, "unenhanced_sommerfeld_coefficient_mJ_per_K2_per_mol_of_atoms": 1.85, "density_g_per_cm3": 7.46, "volume_Å3_per_atom": 18.73, "magnetic_order": "none", "formation_energy_with_spin_orbit_eV_per_atom": -0.833, "band_gap_with_spin_orbit_eV": 0.0, "states_at_fermi_level_with_spin_orbit_per_eV_per_atom": 0.81, "dimensions_of_bonding": 3, "is_polar": false, "nearest_neighbours_Å": {"Ti–S": 2.4, "Ti–Bi": 2.97}, "neighbours": {"Ti": "3 S at 2.40 Å, 3 Bi at 2.97 Å and 3 Ti at 3.11 Å", "Bi": "6 Ti at 2.97 Å [octahedron, angles 76 to 104°]", "S": "6 Ti at 2.40 Å [STi₆ octahedron, angles 81 to 99°]"}, "shortest_distances_of_other_pairs_Å": {"Bi–Bi": 3.65}, "lowest_mixture_of_other_formulas": [{"formula": "TiS", "space_group": "P-6m2", "share_of_atoms": 0.5, "formation_energy_eV_per_atom": -1.651, "structure_is_from": "the Materials Project"}, {"formula": "Ti8Bi9", "space_group": "P4/nmm", "share_of_atoms": 0.327, "formation_energy_eV_per_atom": -0.227, "structure_is_from": "the Materials Project"}, {"formula": "Ti5Bi4", "space_group": "I4/m", "share_of_atoms": 0.173, "formation_energy_eV_per_atom": -0.259, "structure_is_from": "Alexandria"}], "energy_above_that_mixture_meV_per_atom": 97}, "structure": {"cell": {"a": 3.654, "c": 19.441}, "sites": [["Ti", "6c", 0, 0, 0.2256], ["Bi", "3a", 0, 0, 0], ["S", "3b", 0, 0, 0.5]], "relaxed_in": "r²SCAN", "before_relaxation": {"source": "a calculated one from the Alexandria database", "space_group": "R-3m", "cell": {"a": 3.639, "c": 19.797}, "sites": [["Ti", "6c", 0, 0, 0.2256], ["Bi", "3a", 0, 0, 0], ["S", "3b", 0, 0, 0.5]]}}, "notes_on_the_results": {"notes": ["Through its 3 S, Ti shares edges with 3 Ti, and corners with 9 Ti (Ti–S–Ti 99 to 180°). That count leaves out Bi.", "The formation energy is relative to ω-Ti (lower in r²SCAN than its usual form), rhombohedral Bi and orthorhombic S₈.", "No lower state came from starting with parallel or opposed spins. The first, coarse run had moments, which died in the relaxation."]}, "run_times": {"relaxation_and_ground_state": ["The learned potential PET-MAD, first guess at the structure, which DFT may not use (4 atoms): 11 s on 4 vCPUs (AMD EPYC).", "Our DFT code, r²SCAN single point, 9 runs: from 5 s (4 atoms, 500 k-points, light settings) to 13 s (4 atoms, 500 k-points, spin-polarised, light settings) on 4 vCPUs (Intel Xeon), summing to 81 s.", "Our DFT code, r²SCAN single point, 2 runs (8 atoms, 250 k-points, spin-polarised, light settings): 5 to 10 s each on 16 vCPUs.", "Our DFT code, r²SCAN relaxation, 2 runs (4 atoms, 578 k-points, spin-polarised, 5 steps): 24 to 37 s each on 4 vCPUs (Intel Xeon).", "Our DFT code, r²SCAN relaxation (4 atoms, 2,916 k-points, 5 steps): 7 s on 16 vCPUs (AMD EPYC).", "Our DFT code, r²SCAN single point with band energies (4 atoms, 578 k-points, bands at 300 k-points): 18 s on 4 vCPUs (Intel Xeon).", "Our DFT code, r²SCAN single point with density of states (4 atoms, 2,048 k-points): 18 s on 4 vCPUs (Intel Xeon).", "Our DFT code, r²SCAN+SOC single point with density of states (4 atoms, 2,048 k-points): 14 s on 16 vCPUs (Intel Xeon).", "Together these used 22 vCPU-minutes."]}}